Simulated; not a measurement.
{"formula": "DyPt2Si", "space_group": "Pnma", "property": "optical response and colour of a metal", "method": {"name": "r²SCAN", "program": "our DFT code", "known_error": "In our tests on 21 metals, its reflectance near 633 nm missed the measured one by 4 percentage points in the median, but by 19 to 28 in copper, TiN and AuAl₂, and in an earlier test by 38 in VN."}, "notes": ["The spectrum is that of independent particles, without local fields or spin–orbit coupling. The free electrons' damping isn't calculated, but taken as 0.1 eV. The transitions between bands are smeared by 0.1 eV, and their lifetimes, which would smooth peaks and dips, are left out.", "A reflectance is a flat surface's at normal incidence, and the colour is that of its mirror reflection in daylight. They and ε are means over polarisations. The film is free-standing and has that mean ε, and the sunlight is AM1.5G. The sphere is far smaller than the wavelength, and a value for a range is a mean over photon energy.", "The 4f electrons of Dy are held in the core, so every transition from or to them is missing.", "The lowest plasmon is taken as the first energy at which ε₁ rises through zero with an ε₂ under 2, or under 5 if that zero is sharp. The strongest peak of energy loss can lie far higher. Over 8 eV ε₁ often grazes zero, so the plasmon can be many eV wide, and another zero could have counted. Its energy hasn't been tested against measurement.", "The remaining notes are on the crystal's structure and ground state.", "Dy is calculated as trivalent, with its 4f electrons held in the core, so their moment and levels are left out. Its PAW file is pslibrary's, regenerated with an added f projector that was set by agreement with VASP.", "The ground state's values with spin–orbit coupling are our DFT code's without it, plus the changes that VASP finds in r²SCAN, since our DFT code can't add it with our PAW files that hold 4f electrons in the core."], "values": {"unscreened_plasma_energy_of_free_electrons_eV": 2.85, "least_unscreened_plasma_energy_over_polarisations_eV": 2.34, "polarisation_of_plasmon_and_onset": "along b", "lowest_plasmon_eV": 18.34, "interband_onset_eV": null, "reflectance_percent": {"450 nm": 48, "550 nm": 51, "633 nm": 51, "650 nm": 51}, "permittivity_at_633_nm": {"ε1": 6.6, "ε2": 21}, "interband_ε2": {"0.5 eV": 39, "0.75 eV": 28, "1 eV": 21, "1.25 eV": 22, "1.5 eV": 21, "2 eV": 21, "3 eV": 13, "5 eV": 8.2}, "colour_CIELAB": {"L*": 77, "a*": -2, "b*": 3, "C*": 3}, "sunlight_absorbed_by_an_opaque_piece_percent": 49, "daylight_through_a_10_nm_film_percent": 23, "width_of_hyperbolic_range_eV": 0.0, "absorption_of_a_small_sphere_in_water_um2_per_um3": {"400 to 700 nm": 14, "700 to 1350 nm": 5.1}, "mean_interband_ε2_from_800_to_2500_nm": 25}, "structure": {"cell": {"a": 7.288, "b": 6.917, "c": 5.509}, "sites": [["Dy", "4c", 0.0264, 0.25, 0.1378], ["Pt", "8d", 0.1808, 0.0509, 0.5908], ["Si", "4c", 0.3786, 0.25, 0.8627]], "relaxed_in": "r²SCAN", "starting_structure": "a calculated one from the Materials Project"}, "ground_state": {"method": "r²SCAN", "program": "our DFT code", "energy_above_hull_meV_per_atom": 0, "magnetic_order_without_4f_moments": "none"}, "notes_on_the_results": {"notes": ["The free electrons' plasma energy is 2.85 eV (2.3 along a, 3.1 along b and 3.0 along c). The plasmon is given for light polarised along b, where the crystal conducts best. That polarisation's ε₁ first rises through zero at 0.73 eV, but with an ε₂ of 32 that is too damped to count as a plasmon. The lowest zero that is sharp, or has little loss, is the plasmon at 18.34 eV.", "For light polarised along b, the ε₂ of the transitions between bands is already over 1 at 0.3 eV, the lowest energy that is looked at, so no onset is given. A clear window, in which it stays under 1 just above the plasmon, is looked for only where the plasmon lies under 5 eV.", "At 633 nm, by axis, ε is 12 + 21i along a, 6.2 + 17i along b and 1.6 + 25i along c. Depending on the polarisation, it reflects 49% along a, 46% along b and 56% along c, a contrast of 10 points.", "The absorption of a small sphere of it in water has no strong, clear peak between 0.5 and 5 eV, but rises to 46 μm² per μm³ by 5 eV. The sphere's plasmon needs ε₁ near −3.5 and a small ε₂.", "From 2.16 eV to 3.89 eV, ε₁ is negative for one polarisation and positive for another, and that is the widest of several such stretches. But to count as hyperbolic it has to be larger in size than ε₂ in both, and no such range is 0.05 eV wide. Within that stretch it comes nearest at 2.48 eV, where ε is 1.6 + 18i along a, 5.4 + 18i along b and −3.0 + 16i along c."]}, "run_times": {"this_property": ["Our DFT code, r²SCAN single point with independent-particle optics (16 atoms, 240 k-points, 142 empty bands): 41 min on 16 vCPUs (AMD EPYC)."]}}